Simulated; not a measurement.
{"formula": "MgCdTeSe", "space_group": "R3m", "property": "a calculation that gave no result", "of": {"calculation": "a switching path"}, "method": {"name": "a switching path, for the crystal as relaxed in r²SCAN+rVV10", "program": "The DFT code for the ground state"}, "notes": ["The remaining notes are on the crystal's structure and ground state.", "The gap in r²SCAN+rVV10 is typically 20 to 30% too narrow, by our tests.", "With spin–orbit coupling a gap in r²SCAN+rVV10 is usually too narrow, so it needn't be nearer the real one than the gap without."], "structure": {"cell": {"a": 4.409, "c": 21.656}, "sites": [["Mg", "3a", 0, 0, 0], ["Cd", "3a", 0, 0, 0.4864], ["Te", "3a", 0, 0, 0.8709], ["Se", "3a", 0, 0, 0.364]], "relaxed_in": "r²SCAN+rVV10", "starting_structure": "a calculated one from the Alexandria database"}, "ground_state": {"method": "r²SCAN+rVV10", "program": "dft", "energy_above_hull_meV_per_atom": 72, "magnetic_order": "none"}, "notes_on_the_results": {"notes": ["The polarisation would be the change from a reference, a non-polar structure halfway to the reversed crystal, and each one that DFT was given couldn't be relaxed, or changed too far as it relaxed. The search found only far references, which take a large shear, or a shift of over 1.2 Å for some atom or 0.56 Å as a root mean square. A real crystal may well not switch by so long a route."]}, "run_times": {"this_calculation": ["r²SCAN+rVV10 relaxation, 2 runs (4 atoms): 12 s (392 k-points, 5 steps) and 19 s (75 k-points, 12 steps) on 4 vCPUs (AMD EPYC).", "r²SCAN+rVV10 relaxation (4 atoms, 2,048 k-points, 5 steps): 16 s on 16 vCPUs (AMD EPYC).", "Together these used 6.3 vCPU-minutes."]}}